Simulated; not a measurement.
{"formula": "Ba2HfTiO6", "space_group": "Fm-3m", "property": "refractive index and optical absorption", "method": {"name": "r²SCAN by independent particles, moved to HSE06's gap, without excitons, local fields, phonons or spin–orbit coupling", "program": "dft", "known_error": "In our tests on 54 crystals with direct gaps over 1.2 eV, it missed the refractive index measured below the gap by 3% on average, while Abbe numbers were about a quarter too high, and absorption near the edge was often only half the measured."}, "notes": ["The onsets share the error of HSE06's gap. In our tests on 25 oxides of early transition metals to which it gave 2 to 4 eV, HSE06 missed the measured gap, mostly an edge of absorption, by 0.4 eV on average, and was usually too wide.", "The remaining notes are on the crystal's structure and ground state.", "The gap in r²SCAN is typically 20 to 30% too narrow, by our tests."], "values": {"refractive_index_at_long_wavelengths": 2.14, "electronic_permittivity": 4.59, "refractive_index_at_589_nm": 2.2, "abbe_number": 26, "onset_of_direct_absorption_at_1_per_μm_eV": 4.14, "onset_above_band_gap_eV": 0.15, "onset_of_direct_absorption_at_10_per_μm_eV": 4.53, "direct_absorption_at_589_nm_per_μm": 0, "efficiency_of_an_ideal_solar_cell_0.5_μm_thick_by_direct_absorption_percent": 0.0}, "structure": {"cell": {"a": 8.164}, "sites": [["Ba", "8c", 0.25, 0.25, 0.25], ["Hf", "4a", 0, 0, 0], ["Ti", "4b", 0.5, 0.5, 0.5], ["O", "24e", 0.2563, 0, 0]], "relaxed_in": "r²SCAN", "starting_structure": "a calculated one from the Alexandria database"}, "ground_state": {"method": "r²SCAN", "program": "dft", "energy_above_hull_meV_per_atom": 5, "magnetic_order": "none"}, "notes_on_the_results": {"notes": ["Every transition is moved up by 1.09 eV, which makes the least direct gap 3.99 eV, as in HSE06. That is also its band gap.", "The transition across r²SCAN's least direct gap, at Γ, is forbidden or nearly so: its Kane energy 2|p|²/m is under 0.01 eV. The first transition at that point whose mean Kane energy is 1 eV or more lies 0.14 eV higher.", "Up to 11 eV, the mean ε₂, smoothed, has peaks of 6.1 at 5.6 eV, 7.5 at 8.1 eV and 5.4 at 9.4 eV."]}, "run_times": {"this_property": ["HSE06 single point (10 atoms, 4×4×4 k-mesh): 7 s on 16 vCPUs (AMD EPYC).", "r²SCAN single point with independent-particle optics, 2 runs (10 atoms, 5×5×5 k-mesh): 4 s (1 k-point for the optics, 37 empty bands) and 99 s (50 empty bands) on 4 vCPUs (AMD EPYC).", "Together these used 8.7 vCPU-minutes."]}}